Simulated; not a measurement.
{"property": "core-level binding energies and their shifts (XPS)", "surface": "α-cristobalite SiO₂(101) with 4.9 OCH₃ per nm²", "species": "O (oxygen atom), after a reaction on the surface. It has become OH (with H from the slab, bonded to the surface's C). Within the slab 1 C–H bond opened.", "structure_from": "r²SCAN+rVV10 in our DFT code relaxed it, after a search with a learned potential. That search was for the whole adsorbate and met this product on the way, so other products may lie lower, and the barrier to it wasn't calculated. In that functional it lies at -4.87 eV from the clean slab and the free adsorbate.", "series": ["Core levels of the products of the adsorption of single atoms on α-cristobalite SiO₂(101) with 4.9 OCH₃ per nm², changing the element", "Core levels of the products of the adsorption of OHx on α-cristobalite SiO₂(101) with 4.9 OCH₃ per nm², changing the number of H", "Core levels of the products of the adsorption of O on α-cristobalite SiO₂(101), changing how the surface is ended"], "slab": "The slab was cut from the bulk crystal, with two sheets of tetrahedra. Its lowest layers are held at the bulk's places, and their cut bonds are capped with H. Its top was annealed with the learned potential PET-MAD-S 1.6, and r²SCAN+rVV10 then chose among several forms. Here its cell has 65 O, 32 Si, 32 H and 8 C in all, on 1.63 nm², which makes 0.61 of the added species per nm².", "definition": "A binding energy is the energy that takes one electron out of that atom's core shell, with the other electrons relaxed and the nuclei held, as in the main line of an X-ray photoelectron spectrum (XPS). It counts from the clean face's vacuum level, with the substrate's own lines held where they are on the clean face, as spectra are aligned in practice. A measured spectrum counts from the sample's Fermi level, and so lies several eV lower, so it's the distances between the lines here, the substrate's included, that compare with one. A shift is this line less the other, so that a positive one is a higher binding energy. Its initial-state part is the change in the depth of the shell's Kohn–Sham level without a hole, and its final-state part is the rest, which is negative where the hole is better screened. Satellites, multiplets and vibrations are left out.", "method": "Plane-wave PAW DFT in VASP 6.6.1, in r²SCAN, HSE06 and PBEsol, all on that one structure, with a cutoff of 450 eV, real-space projectors, Gaussian smearing of 0.05 eV, the Γ point, and the Coulomb kernel cut off across the vacuum. The PAW files are O, Si_GW, H and C. Each energy is the difference of two self-consistent total energies, with and without the hole (ΔSCF). The hole is spherical and has no spin, and the rest of the core is frozen. The runs have no spin. The electron leaves the slab. Our own classical correction turns the thin slab, with a hole in every cell, into a thick solid with one hole. It treats the hole as a charge in a layered dielectric (after Komsa and Pasquarello, Phys. Rev. Lett. 110, 095505, 2013), whose permittivity is the slab's own answer to a field in r²SCAN. With a hole the bands' fillings are held, with few or no empty bands, so VASP's warnings of too few bands and of their order are expected. The energy is minimised until a step gains under 3 meV, or for at most 16 steps (twice, if those still gain over 30), in PBEsol from the ground state's orbitals, and then in each other functional from the last one's. That aims at the state which grows out of the ground state, though where the hole pulls an empty level down, electrons can drift into it. Charges are Bader's, from critic2, and count the hole's own. They're only a rough guide to a shift, since a hole makes its atom's basin swell, and the border between two atoms of one element moves easily. So a species' gain of Bader electrons overstates what the hole draws from the slab, most of all where its atom is bonded to the surface. A bond here is a distance within about 0.4 Å of the sum of two covalent radii.", "scale": "The calculation gives only differences, so each functional is made to match one measured line of each element, which no shift depends on: O 1s at 539.9 eV in H2O gas (as given by Ozaki et al., 2016); C 1s at 290.84 eV in CH4 gas (as given by Wang and Chong, 2025); Si 2p3/2 at 107.1 eV in SiH4 gas (our estimate from the 107.3 eV that Ozaki et al., 2016 give for Si 2p, which we take for the doublet's centre).", "known_errors": "Our lab check was on OH, water and small molecules on oxides, half of them on TiO₂. r²SCAN missed 14 measured shifts between two lines of one element in one sample by 0.30 eV on average, or 11% of their mean size (HSE06 by 0.31 eV and PBEsol by 0.29 eV), and by 1.1 at most, and had the right sign in 14 of the 14 of 0.2 eV or more. It missed 4 distances between lines of unlike elements by 0.34 eV on average, or 0.16% (HSE06 by 0.26 eV and PBEsol by 0.53 eV), and by 0.5 at most. That met our own marks. It had no case like this one, with such a species on this sort of substrate, so these values' errors may be larger. On the molecules by which we chose the PAW files, r²SCAN's shifts differed on average from those of all-electron PySCF, whose whole core relaxes, by 0.03 eV for O (2%; 8 molecules; 0.05 eV in the final-state part alone), 0.05 eV for C (1%; 10 molecules; 0.03 eV in the final-state part alone) and 0.18 eV for Si (7%; 6 molecules; 0.11 eV in the final-state part alone). In tests on a few insulators and semiconductors, a line moved by 0.03 eV on average and 0.16 at most with the holes twice as far apart, at the same coverage (21 holes, in PBEsol); by 0.03 eV on average and 0.10 at most with a thicker slab (9 holes, in PBEsol); by 0.01 eV on average and 0.08 at most with a finer k-mesh (15 holes, in PBEsol); by 0.03 eV on average and 0.13 at most with a cutoff of 600 eV and exact projectors (9 holes, in r²SCAN). Between our thin slabs of one compound, the distance of the substrate's own lines from each other varies by up to about 0.4 eV (0.7 in SrTiO₃). No shift of a surface species from a free molecule was checked against measurements, and such a one also has the error of the face's vacuum level. The lines are for this coverage, and include the field of the species in the other cells. In three PBEsol tests outside metals, a quarter of the coverage moved a line by 0.14 to 0.37 eV, or 14 to 27% of the species' change to the vacuum level. A line also depends on its structure: bonds 0.02 Å shorter moved one molecule's Hf 4f by 0.22 eV.", "substrate": {"about": "Its own lines are of a hole on one atom near the clean slab's middle, which is only 5 Å under its outermost atoms, moved by their initial-state shifts to the mean of that element's atoms there.", "binding_energy_eV": {"Si 2p3/2": {"r²SCAN": 107.61, "HSE06": 107.63, "PBEsol": 107.39}, "O 1s": {"r²SCAN": 536.85, "HSE06": 536.8, "PBEsol": 536.86}}, "electronic_permittivity_in_the_slab's_middle_in_r²SCAN": 2.2, "change_of_the_vacuum_level_from_the_clean_face's_in_r²SCAN_eV": 0.28}, "lines": [{"line": "O 1s", "atom": "O1", "which_is": "O in OH, bonded to H, and to C of the surface", "atoms_like_it_with_itself": 1, "bond_lengths_ang": {"H": [0.98], "surface C": [1.38]}, "hydrogen_bonds": ["donated to O, 1.80 Å from the H"], "height_over_the_clean_face's_outermost_heavy_atom_ang": 0.7, "binding_energy_eV": {"r²SCAN": 537.23, "HSE06": 537.23, "PBEsol": 537.25}, "shifts": [{"from": "the substrate's own line", "eV": {"r²SCAN": 0.38, "HSE06": 0.43, "PBEsol": 0.39}, "initial-state_part_in_r²SCAN_eV": -0.26, "final-state_part_in_r²SCAN_eV": 0.64}, {"from": "free H2O's O bonded to 2 H", "eV": {"r²SCAN": -2.67, "HSE06": -2.67, "PBEsol": -2.65}, "initial-state_part_in_r²SCAN_eV": -0.66, "final-state_part_in_r²SCAN_eV": -2.01}], "in_r²SCAN": {"bader_charge_without_and_with_the_hole_e": [-1.22, -0.73], "species'_gain_of_bader_electrons_with_the_hole": 0.33, "correction_for_the_hole's_images_already_included_eV": 2.13}}, {"line": "C 1s", "atom": "C2", "which_is": "surface C bonded to 2 H and O, and to O of the species", "atoms_like_it_with_itself": 1, "bond_lengths_ang": {"H": [1.09, 1.1], "O": [1.43], "species O": [1.38]}, "height_over_the_clean_face's_outermost_heavy_atom_ang": -0.1, "binding_energy_eV": {"r²SCAN": 292.58, "HSE06": 292.65, "PBEsol": 292.47}, "in_r²SCAN": {"bader_charge_without_and_with_the_hole_e": [1.13, -0.01], "correction_for_the_hole's_images_already_included_eV": 2.1}}], "agreement_of_the_functionals": {"shifts_whose_sign_they_agree_on": 2, "shifts_whose_sign_they_disagree_on": 0, "their_mean_span": "0.04 eV, or 2% of the shifts' mean size"}, "clean_face's_top_atoms'_binding_energies_in_r²SCAN_eV": ["C bonded to 3 H and O, 0.0 Å deep: 291.12", "O bonded to C and Si, 0.8 Å deep: 537.05", "O bonded to 2 Si, 2.3 Å deep: 537.03", "O bonded to C and Si, 1.3 Å deep: 537.11", "O bonded to 2 Si, 2.7 Å deep: 536.99"], "structure": {"about": "In Å, with z along the outward normal. The atoms with lines are numbered, and the rest of the species and the slab's nearest atoms follow.", "cell_ang": [[12.857, 0.0, 0.0], [-2.052, 12.692, 0.0], [0.0, 0.0, 21.0]], "atoms": ["O1 0.00 0.00 0.00", "C2 -0.86 -0.76 -0.76", "H 0.78 0.20 -0.55", "H -1.73 -0.99 -0.13", "H -0.39 -1.69 -1.11", "O -1.32 -0.02 -1.90", "O 2.27 0.65 -1.46", "H 3.03 0.05 0.34", "H -0.51 2.24 -0.86", "C 3.34 0.05 -0.70", "Si -1.39 -0.54 -3.43", "H 3.52 -0.97 -1.04", "O -0.48 -1.86 -3.59", "Si 2.48 1.23 -2.97", "O 1.15 2.05 -3.35", "C -0.61 3.29 -0.61", "H 4.25 0.64 -0.81", "H -0.97 3.37 0.42"]}, "run_times": ["the ground state of a slab in VASP, in PBEsol and then r²SCAN and then HSE06, with its answer to a field (137 atoms): 1,234 s on 16 vCPUs (Intel Xeon).", "a core hole of a slab in VASP, in PBEsol and then r²SCAN and then HSE06, 2 runs (137 atoms): 724 to 1,097 s each on 16 vCPUs (AMD EPYC, Intel Xeon)."]}